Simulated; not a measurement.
{"formula": "BaMg3Ag2", "space_group": "C2/m", "property": "optical response and colour of a metal", "method": {"name": "r²SCAN", "program": "dft", "known_error": "In our tests on 21 metals, its reflectance near 633 nm missed the measured one by 4 percentage points in the median, but by 19 to 28 in copper, TiN and AuAl₂, and in an earlier test by 38 in VN."}, "notes": ["The spectrum is that of independent particles, without local fields or spin–orbit coupling. The free electrons' damping isn't calculated, but taken as 0.1 eV. The transitions between bands are smeared by 0.1 eV, and their lifetimes, which would smooth peaks and dips, are left out.", "A reflectance is a flat surface's at normal incidence, and the colour is that of its mirror reflection in daylight. They and ε are means over polarisations. The film is free-standing and has that mean ε, and the sunlight is AM1.5G. The sphere is far smaller than the wavelength, and a value for a range is a mean over photon energy.", "r²SCAN puts the filled d bands of Ag too high, so any transitions from them begin too low, in a true metal by some tenths of an eV.", "The lowest plasmon is taken as the first energy at which ε₁ rises through zero with an ε₂ under 2, or under 5 if that zero is sharp. The strongest peak of energy loss can lie far higher. Over 8 eV ε₁ often grazes zero, so the plasmon can be many eV wide, and another zero could have counted. Its energy hasn't been tested against measurement."], "caution": "The crystal's structure or ground state is in some doubt; see the notes after the results.", "values": {"unscreened_plasma_energy_of_free_electrons_eV": 4.1, "least_unscreened_plasma_energy_over_polarisations_eV": 2.72, "polarisation_of_plasmon_and_onset": "in the direction in which the crystal conducts best", "lowest_plasmon_eV": 8.43, "interband_onset_eV": null, "reflectance_percent": {"450 nm": 69, "550 nm": 70, "633 nm": 77, "650 nm": 78}, "permittivity_at_633_nm": {"ε1": -13, "ε2": 9.4}, "interband_ε2": {"0.5 eV": 120, "0.75 eV": 60, "1 eV": 34, "1.25 eV": 24, "1.5 eV": 17, "2 eV": 8.9, "3 eV": 4.6, "5 eV": 2.1}, "plasmonic_quality_−ε1/ε2_at_633_nm": 1.4, "colour_CIELAB": {"L*": 88, "a*": 3, "b*": 2, "C*": 4}, "sunlight_absorbed_by_an_opaque_piece_percent": 23, "daylight_through_a_10_nm_film_percent": 38, "width_of_hyperbolic_range_eV": 0.0, "absorption_of_a_small_sphere_in_water_um2_per_um3": {"400 to 700 nm": 27, "700 to 1350 nm": 3.0}, "mean_interband_ε2_from_800_to_2500_nm": 44}, "structure": {"cell": {"a": 17.292, "b": 4.596, "c": 8.863, "beta": 115.69}, "sites": [["Ba", "4i", 0.1502, 0, 0.0698], ["Mg", "4i", 0.0369, 0, 0.367], ["Mg", "4i", 0.3175, 0, 0.5523], ["Mg", "4i", 0.4079, 0, 0.3296], ["Ag", "4i", 0.1858, 0, 0.6608], ["Ag", "4i", 0.4819, 0, 0.8296]], "relaxed_in": "r²SCAN", "starting_structure": "a calculated one from the Alexandria database"}, "ground_state": {"method": "r²SCAN", "program": "dft", "energy_above_hull_meV_per_atom": 33, "magnetic_order": "none"}, "notes_on_the_results": {"notes": ["The free electrons' plasma energy is 4.10 eV (5.0 along b, 4.3 along a and 2.7 perpendicular to the ab plane). The plasmon is given for light polarised in the direction in which the crystal conducts best. With the transitions between bands, the lowest plasmon lies at 8.43 eV, where that polarisation's ε₁ rises through zero and ε₂, with the free electrons' part, is 0.91.", "Up to 8 eV, the mean ε₂ of the transitions between bands has a local peak of 2.6 at 5.4 eV. For light polarised in the direction in which the crystal conducts best, the ε₂ of the transitions between bands is already over 1 at 0.3 eV, the lowest energy that is looked at, so no onset is given. A clear window, in which it stays under 1 just above the plasmon, is looked for only where the plasmon lies under 5 eV.", "At 633 nm, depending on the polarisation, the reflectance runs from 72 to 81%, a contrast of 9 points.", "Between 0.5 and 5 eV, a small sphere of it in water absorbs with its most prominent peak at 4.26 eV, where its cross-section for each volume is 168 μm² per μm³ and ε is −2.5 + 2.1i for the polarisation that absorbs most. The sphere's plasmon needs ε₁ near −3.5 and a small ε₂.", "The remaining notes are on the crystal's structure and ground state.", "Another structure of this formula, one from Alexandria in space group P6/mmm, lies 26 meV per atom below the crystal."]}, "run_times": {"this_property": ["r²SCAN single point with independent-particle optics (12 atoms, 200 k-points, 100-point k-mesh for the optics, 178 bands, k·p interpolation between the k-points): 29 s on 16 vCPUs (AMD EPYC)."]}}